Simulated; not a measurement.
{"formula": "Sn2BrCl3", "space_group": "C2/m", "property": "Mössbauer parameters", "of": {"nucleus": "119Sn"}, "method": {"name": "r²SCAN+rVV10", "program": "dft", "known_error": "In our tests its isomer shifts missed 27 measured ones by 0.12 mm/s on average, and its splittings were typically a quarter off, and too large for tin(II)."}, "notes": ["The parameters are for atoms at rest. Velocities are for the γ ray of 23.87 keV. The splitting has the sign of eQVzz, for the excited level's tabulated quadrupole moment Q of −132 mb (Stone, IAEA, INDC(NDS)-0833, 2021). A site's number counts its element's sites in the structure's order.", "The isomer shift is against CaSnO₃ or SnO₂, from the density at the nucleus by a straight line that is fitted to the measured shifts of 27 sites. How well it ranks similar crystals hasn't been tested.", "Spin–orbit coupling is left out, which can move the gradients at and beside Sn. In our tests it moved some heavy elements' by next to nothing, and Bi's in Bi₂Se₃ by over half.", "The remaining notes are on the crystal's structure and ground state.", "The gap of a halide in r²SCAN+rVV10 is typically 25 to 35% too narrow, by our tests."], "caution": "The crystal's structure or ground state is in some doubt; see the notes after the results.", "structure": {"cell": {"a": 16.905, "b": 4.154, "c": 11.73, "beta": 114.01}, "sites": [["Sn", "4i", 0.1288, 0, 0.406], ["Sn", "4i", 0.3722, 0, 0.092], ["Br", "4i", 0.094, 0, 0.7254], ["Cl", "4i", 0.219, 0, 0.0917], ["Cl", "4i", 0.2813, 0, 0.4067], ["Cl", "4i", 0.4042, 0, 0.7605]], "relaxed_in": "r²SCAN+rVV10", "starting_structure": "a calculated one from the Alexandria database"}, "values": {"sites": {"Sn1": {"isomer_shift_mm_per_s": 3.99, "quadrupole_splitting_mm_per_s": 0.87, "Vzz_1e21_V_per_m2": -10.4, "asymmetry": 0.28, "Vzz_axis": "at 12° to its shortest bond (to Cl)"}, "Sn2": {"isomer_shift_mm_per_s": 3.92, "quadrupole_splitting_mm_per_s": 0.7, "Vzz_1e21_V_per_m2": -8.36, "asymmetry": 0.29, "Vzz_axis": "at 20° to its shortest bond (to Cl)"}}, "mean_isomer_shift_mm_per_s": 3.96}, "ground_state": {"method": "r²SCAN+rVV10", "program": "dft", "energy_above_hull_meV_per_atom": 56, "magnetic_order": "none"}, "notes_on_the_results": {"notes": ["By Löwdin's projections, Sn1's valence shell holds 1.92 s and 1.38 p electrons, of which the p orbital along the axis of Vzz holds 0.52 electrons, and the two across it 0.43 each on average; Sn2's valence shell holds 1.92 s and 1.42 p electrons, of which the p orbital along the axis of Vzz holds 0.51 electrons, and the two across it 0.45 each on average. These counts move charge from anions to cations, so they compare only between sites with like neighbours, and to about 0.03 electron. In our tests an imbalance of under 0.2 electron followed the gradient poorly. In a few test crystals an s electron was worth about +3.6 mm/s of shift, and a p electron −0.4.", "The remaining notes are on the crystal's structure and ground state.", "The crystal's relaxation moved far from the starting structure."]}, "run_times": {"this_property": ["r²SCAN+rVV10 single point with electric field gradients (12 atoms, 108 k-points): 11 s on 16 vCPUs (Intel Xeon).", "r²SCAN+rVV10 single point (12 atoms, 108 k-points): 10 s on 16 vCPUs (Intel Xeon).", "Together these used 5.6 vCPU-minutes."]}}